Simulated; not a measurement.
{"formula": "TiPtP", "space_group": "P-62m", "property": "orbital make-up of the electronic states", "method": {"name": "r²SCAN, with Löwdin's projections of the states", "program": "our DFT code", "known_error": "In our tests on 61 crystals, our DFT code and VASP agreed within 0.05 eV on a centre and 1 point on a share nine times in ten, but another choice of orbitals often changes a share by 10 to 60% of itself, and typically moves a centre by 0.1 eV, or by 0.3 for an early metal's d and 0.7 for a metal's p."}, "notes": ["Our DFT code projects the states on free atoms' orbitals, made orthogonal by Löwdin's method, and our own script averages over energy, so counts and shares are approximate.", "A shell's centre is the mean energy of the middle 80% of its filled states, over all its element's atoms, and its marks are the means around their 10% and 90% points. Its count includes its share of the bonds, so a formally empty shell has one too.", "Energies are from the Fermi level, and states are counted down to −12 eV, or −17 for Ti 3d and P 3p. A shell may have gaps between its marks, so its centre is a mean and needn't be a level. Weight in a distant band can pull a mark far out, and the centre too.", "Densities of states are of both spins, and are converged to about 5%, except beside narrow peaks and in dips. Those at the Fermi level are averaged over about 0.1 eV, so beside a steep edge they take in its tail.", "The rest of the states lies in shells that aren't named, such as most elements' outer s, or in no orbital, as between the atoms. Most metals' empty p shells aren't projected on, so their neighbours' counts and shares take in part of that weight.", "These states are calculated without spin–orbit coupling, which would split Pt 5d."], "caution": "The crystal's structure or ground state is in some doubt; see the notes after the results.", "structure": {"cell": {"a": 6.312, "c": 3.795}, "sites": [["Ti", "3f", 0.3967, 0, 0], ["Pt", "3g", 0.7275, 0, 0.5], ["P", "1a", 0, 0, 0], ["P", "2d", "1/3", "2/3", 0.5]], "relaxed_in": "r²SCAN", "starting_structure": "a calculated one from the Alexandria database"}, "values": {"filled_shells": {"Ti 3d": {"electrons_per_atom": 3.0, "centre_eV": -2.35, "lower_mark_eV": -6.8, "upper_mark_eV": -0.2}, "Pt 5d": {"electrons_per_atom": 8.8, "centre_eV": -4.91, "lower_mark_eV": -7.3, "upper_mark_eV": -2.2}, "P 3p": {"electrons_per_atom": 3.8, "centre_eV": -5.62, "lower_mark_eV": -8.1, "upper_mark_eV": -1.9}}, "states_at_the_fermi_level_per_eV_per_atom": 0.66, "mean_states_per_eV_per_atom_in_ranges_from_the_fermi_level": {"−1.5 to 0 eV": 0.51, "−0.3 to 0 eV": 0.64, "0 to 0.3 eV": 0.61, "0 to 1.5 eV": 0.8}, "shares_at_the_fermi_level_percent": {"Ti 3d": 75, "Pt 5d": 10, "P 3p": 4, "the rest": 11}, "states_at_the_fermi_level_per_eV_per_atom_of_its_element": {"Ti 3d": 1.48, "Pt 5d": 0.19, "P 3p": 0.074}}, "ground_state": {"method": "r²SCAN", "program": "our DFT code", "energy_above_hull_meV_per_atom": 82, "magnetic_order": "ferromagnetic", "kind_of_order_is_decided_in_this_method": false}, "notes_on_the_results": {"notes": ["Within 1.5 eV of the Fermi level the density of states, per eV and atom and averaged over about 0.1 eV, is highest (1.07) at +0.90 eV. Within 1.5 eV of the Fermi level it is lowest (0.20) at −0.55 eV.", "The remaining notes are on the crystal's structure and ground state.", "The magnetic order is undecided, since the lowest states are too close to rank with confidence. DFT often gives a metal weak moments that the real one lacks, so this one's may not be real."]}, "run_times": {"this_property": ["Our DFT code, r²SCAN single point with density of states (9 atoms, 441 k-points, 2,448-point k-mesh for the density of states, spin-polarised): 42 s on 16 vCPUs (AMD EPYC)."]}}